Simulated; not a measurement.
{"formula": "ZrNb2C3", "space_group": "Immm", "property": "relaxed structure and formation energy", "method": {"name": "r²SCAN", "program": "dft", "known_error": "On alloys and other crystals with few anions or none in our tests, it missed measured formation enthalpies by 0.05 eV per atom and volumes by 1.5% on average. Its competing phases and elements may have used any of our builds. Put on one zero, their energies agreed within 0.13 meV per atom in nine of ten, but about one magnetic run in fifty ended in another state."}, "notes": ["A learned potential took the relaxation's first steps, and DFT finished it. No distortion of lower symmetry was looked for, except any that an order of spins or orbitals brings, so the crystal may be unstable against one.", "The hull is built from a list of measured and predicted phases of these elements, in the same method. Most of those were relaxed by a learned potential and then loosely by DFT, which in a few left the potential's cell as it was.", "In our tests the cohesive energies of 22 transition metals missed by 0.4 eV per atom on average, and a compound carries its elements' errors in proportion.", "The states at the Fermi level are averaged over about 0.1 eV.", "A label such as C1 counts that element's sites, in the structure's order.", "The formation energy is relative to ω-Zr (lower in r²SCAN than its usual form), bcc Nb and graphite.", "Our list of phases has no other structure of this formula, so none was compared."], "structure": {"cell": {"a": 3.217, "b": 4.556, "c": 9.652}, "sites": [["Zr", "2a", 0, 0, 0], ["Nb", "4i", 0, 0, 0.3347], ["C", "2d", 0.5, 0, 0.5], ["C", "4j", 0.5, 0, 0.1712]], "relaxed_in": "r²SCAN", "before_relaxation": {"source": "a calculated one from the Alexandria database", "space_group": "Immm", "cell": {"a": 3.226, "b": 4.585, "c": 9.691}, "sites": [["Zr", "2a", 0, 0, 0], ["Nb", "4i", 0, 0, 0.3346], ["C", "2d", 0.5, 0, 0.5], ["C", "4j", 0.5, 0, 0.1714]]}}, "values": {"formation_energy_eV_per_atom": -0.765, "energy_above_hull_meV_per_atom": 16, "cohesive_energy_eV_per_atom": 7.67, "band_gap_eV": 0.0, "states_at_fermi_level_per_eV_per_atom": 0.31, "unenhanced_sommerfeld_coefficient_mJ_per_K2_per_mol_of_atoms": 0.72, "density_g_per_cm3": 7.35, "volume_Å3_per_atom": 11.79, "magnetic_order": "none", "dimensions_of_bonding": 3, "is_polar": false, "nearest_neighbours_Å": {"Nb–C": 2.25, "Zr–C": 2.28}, "neighbours": {"Zr": "6 C (2 at 2.28 and 4 at 2.31 Å), 10 Nb (8 at 3.21 and 2 at 3.23 Å) and 2 Zr at 3.22 Å [ZrC₆ octahedron]", "Nb": "6 C (2 at 2.25, 2 at 2.27 and 2 at 2.28 Å), 7 Nb (1 at 3.19, 2 at 3.22 and 4 at 3.23 Å) and 5 Zr (4 at 3.21 and 1 at 3.23 Å) [NbC₆ octahedron]", "C1": "4 Nb at 2.27 Å and 2 Zr at 2.28 Å", "C2": "4 Nb (2 at 2.25 and 2 at 2.28 Å) and 2 Zr at 2.31 Å"}, "lowest_mixture_of_other_formulas": [{"formula": "Zr3Nb6C8", "space_group": "P-31m", "share_of_atoms": 0.944, "formation_energy_eV_per_atom": -0.828, "structure_is_from": "our own calculations"}, {"formula": "C", "share_of_atoms": 0.056}], "energy_above_that_mixture_meV_per_atom": 16}, "notes_on_the_results": {"notes": ["Through its 6 C, Zr shares edges with 2 Zr and 10 Nb, and corners with 2 Zr (Zr–C–Zr 180°) and 4 Nb. Through its 6 C, Nb shares edges with 5 Zr and 7 Nb, and corners with 2 Zr and 4 Nb (Nb–C–Nb 177 to 180°).", "No lower state came from starting with parallel spins."]}, "run_times": {"relaxation_and_ground_state": ["The learned potential PET-MAD, first guess at the structure, which DFT may not use (6 atoms): 13 s on 4 vCPUs (AMD EPYC).", "r²SCAN single point, 5 runs (6 atoms): from 5 s (480 k-points, light settings) to 27 s (480 k-points, spin-polarised, light settings) on 4 vCPUs, summing to 67 s.", "r²SCAN relaxation (6 atoms, 540 k-points, 6 steps): 8 s on 4 vCPUs (Intel Xeon 6975P-C).", "r²SCAN relaxation (6 atoms, 1,125 k-points, 5 steps): 8 s on 16 vCPUs (AMD EPYC).", "r²SCAN single point with band energies (6 atoms, 576 k-points, bands at 478 k-points): 6 s on 16 vCPUs (AMD EPYC).", "Together these used 9.6 vCPU-minutes."]}}